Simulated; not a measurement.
{"formula": "LiCd2GaS4", "space_group": "I-42m", "property": "elastic stiffness", "method": {"name": "r²SCAN, from the stresses under strains of about 1% with the atoms relaxed, at 0 K", "program": "dft", "known_error": "In our tests of r²SCAN on semiconductors and insulators without moments, the bulk modulus was typically 6% from the measured one (167 crystals), and the shear modulus 4%, mostly too high (57)."}, "notes": ["The constants are the independent ones, in Voigt's notation, with x along a and y in the plane of a and b.", "The first three moduli are a polycrystal's, as Hill's means of Reuss's and Voigt's bounds, and they give the sound speeds and the Debye temperature. The hydrostatic bulk modulus is a single crystal's, in the limit of zero pressure. The minimum conductivity is Cahill's estimate of what vibrations alone would carry in the same solid fully disordered, at high temperature, and isn't the crystal's.", "An elastically stable crystal can still have unstable vibrations.", "The remaining notes are on the crystal's structure and ground state.", "The gap in r²SCAN is typically 20 to 30% too narrow, by our tests."], "structure": {"cell": {"a": 5.745, "c": 11.006}, "sites": [["Li", "2a", 0, 0, 0], ["Cd", "4d", 0, 0.5, 0.25], ["Ga", "2b", 0, 0, 0.5], ["S", "8i", 0.2366, 0.2366, 0.3874]], "relaxed_in": "r²SCAN", "starting_structure": "a calculated one, made by putting other elements into a structure from the Materials Project or the Crystallography Open Database and relaxing it with the learned potential PET-OMat"}, "values": {"bulk_modulus_GPa": 52.1, "shear_modulus_GPa": 19.8, "young_modulus_GPa": 52.7, "poisson_ratio": 0.33, "elastically_stable": true, "elastic_constants_GPa": {"C11": 68.2, "C12": 40.3, "C13": 46.2, "C33": 67.9, "C44": 30.1, "C66": 24.6}, "density_g_per_cm3": 3.93, "hydrostatic_bulk_modulus_GPa": 52.1, "bulk_modulus_bounds_GPa": [52.1, 52.1], "shear_modulus_bounds_GPa": [17.9, 21.7], "universal_anisotropy_index": 1.1, "bulk_over_shear_modulus": 2.63, "young_moduli_along_x_y_z_GPa": [34.6, 34.6, 28.6], "linear_compressibilities_along_x_y_z_per_TPa": [7.0, 7.0, 5.2], "longitudinal_sound_speed_km_per_s": 4.47, "transverse_sound_speed_km_per_s": 2.24, "mean_sound_speed_km_per_s": 2.52, "debye_temperature_K": 265, "minimum_lattice_thermal_conductivity_W_per_m_K": 0.62}, "ground_state": {"method": "r²SCAN", "program": "dft", "energy_above_hull_meV_per_atom": 6, "magnetic_order": "none"}, "run_times": {"this_property": ["r²SCAN relaxation in a fixed cell for the elastic constants, 5 runs (8 atoms, 5×5×5 k-mesh): from 9 s (2 steps) to 36 s (5 steps) on 4 vCPUs, summing to 2.3 min."]}}